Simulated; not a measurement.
{"formula": "Na2Tl3Br5", "space_group": "C2/m", "property": "Bader charges", "method": {"name": "r²SCAN+rVV10, with Bader's analysis of the density", "program": "our DFT code", "known_error": "In our tests on over 100 crystals, our DFT code's and VASP's mean charges of an element differed by 0.01 e in the median, and by about 0.3 e at most, in perchlorates, where our DFT code's match a calculation with all the electrons."}, "notes": ["Sites are numbered by element in the order of the structure's list, and are given only where an element's atoms differ by 0.05 e or more.", "A Bader charge is not an oxidation state: in a salt it's usually smaller, and in an alloy it also counts how the atoms share the space.", "Our own script averages the atoms' charges, and gives any maximum of the density on a bond between two like atoms of a non-metal or metalloid to those atoms.", "The values leave out spin–orbit coupling.", "The remaining notes are on the crystal's structure and ground state.", "Without spin–orbit coupling, the gap in r²SCAN+rVV10 of a halide of Tl or Pb is typically about 10% too narrow.", "With spin–orbit coupling a gap in r²SCAN+rVV10 is usually too narrow, so it needn't be nearer the real one than the gap without."], "structure": {"cell": {"a": 14.566, "b": 4.418, "c": 11.374, "beta": 120.82}, "sites": [["Na", "4i", 0.4001, 0, 0.5876], ["Tl", "2a", 0, 0, 0], ["Tl", "4i", 0.214, 0, 0.7976], ["Br", "2c", 0, 0, 0.5], ["Br", "4i", 0.1933, 0, 0.3294], ["Br", "4i", 0.4136, 0, 0.133]], "relaxed_in": "r²SCAN+rVV10", "starting_structure": "a calculated one from the Alexandria database"}, "values": {"mean_charges_e": {"Na": 0.88, "Tl": 0.66, "Br": -0.75}, "charges_of_unlike_sites_e": {"Br1": -0.79, "Br2": -0.77, "Br3": -0.7}, "mean_basin_volumes_Å3": {"Na": 9.9, "Tl": 31.8, "Br": 39.8}}, "ground_state": {"method": "r²SCAN+rVV10", "program": "our DFT code", "energy_above_hull_meV_per_atom": 33, "magnetic_order": "none"}, "run_times": {"this_property": ["Our DFT code, r²SCAN+rVV10 single point with Bader charges (10 atoms, 120 k-points): 36 s on 4 vCPUs (Intel Xeon)."]}}